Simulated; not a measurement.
{"formula": "Rb3NaCr2Cl9", "space_group": "P-3m1", "property": "relaxed structure and formation energy", "method": {"name": "r²SCAN+U+rVV10 (U = 1 eV on Cr)", "program": "dft", "known_error": "On oxides and halides with a U in our tests, it missed measured formation enthalpies by 0.03 eV per atom and volumes by 2% on average. Its competing phases and elements may have used any of our builds. Put on one zero, their energies agreed within 0.13 meV per atom in nine of ten, but about one magnetic run in fifty ended in another state."}, "notes": ["A learned potential took the relaxation's first steps, and DFT finished it. No distortion of lower symmetry was looked for, except any that an order of spins or orbitals brings, so the crystal may be unstable against one.", "The hull is built from a list of measured and predicted phases of these elements, in the same method. Most of those were relaxed by a learned potential and then loosely by DFT, which in a few left the potential's cell as it was.", "The energies of the metals with a U, and of O₂, F₂ and Cl₂, each have a shift that is fitted to measured formation enthalpies.", "A label such as Rb1 counts that element's sites, in the structure's order.", "The formation energy is relative to bcc Rb, bcc Na, Cr's fitted energy and Cl₂'s fitted energy.", "Our list of phases has no other structure of this formula, so none was compared.", "In our tests on five chlorides and bromides, the gap in r²SCAN with a U was up to 1.5 eV too narrow.", "r²SCAN+U+rVV10 can choose the wrong magnetic order, or give one to a crystal that really has none."], "caution": "Some of these results are doubtful; see the notes after them.", "structure": {"cell": {"a": 7.051, "c": 8.712}, "sites": [["Rb", "1a", 0, 0, 0], ["Rb", "2d", "1/3", "2/3", 0.3419], ["Na", "1b", 0, 0, 0.5], ["Cr", "2d", "1/3", "2/3", 0.8368], ["Cl", "3e", 0.5, 0, 0], ["Cl", "6i", 0.1737, 0.8263, 0.683]], "relaxed_in": "r²SCAN+U+rVV10 (U = 1 eV on Cr)", "before_relaxation": {"source": "a calculated one from the Alexandria database", "space_group": "P-3m1", "cell": {"a": 7.176, "c": 8.879}, "sites": [["Rb", "1a", 0, 0, 0], ["Rb", "2d", "1/3", "2/3", 0.3386], ["Na", "1b", 0, 0, 0.5], ["Cr", "2d", "1/3", "2/3", 0.8379], ["Cl", "3e", 0.5, 0, 0], ["Cl", "6i", 0.1759, 0.8241, 0.6867]]}}, "values": {"formation_energy_eV_per_atom": -1.861, "energy_above_hull_meV_per_atom": 18, "band_gap_eV": 0.27, "gap_is_direct": true, "least_direct_gap_eV": 0.27, "density_g_per_cm3": 3.11, "volume_Å3_per_atom": 25.01, "magnetic_order": "ferromagnetic", "kind_of_order_is_decided_in_this_method": false, "net_moment_μB_per_formula_unit": 7.0, "dimensions_of_bonding": 3, "is_polar": false, "nearest_neighbours_Å": {"Cr–Cl": 2.37, "Na–Cl": 2.65, "Rb–Cl": 3.48}, "neighbours": {"Rb1": "12 Cl (6 at 3.48 and 6 at 3.53 Å) [RbCl₁₂ cuboctahedron]", "Rb2": "12 Cl (6 at 3.53, 3 at 3.55 and 3 at 3.61 Å) [RbCl₁₂ cuboctahedron]", "Na": "6 Cl at 2.65 Å [NaCl₆ octahedron]", "Cr": "6 Cl (3 at 2.37 and 3 at 2.48 Å) [CrCl₆ octahedron]", "Cl1": "2 Cr at 2.48 Å (180° apart) and 4 Rb (2 at 3.53 and 2 at 3.61 Å)", "Cl2": "1 Cr at 2.37 Å, 1 Na at 2.65 Å and 4 Rb (1 at 3.48, 2 at 3.53 and 1 at 3.55 Å)"}, "lowest_mixture_of_other_formulas": [{"formula": "Rb2NaCrCl6", "space_group": "Fm-3m", "share_of_atoms": 0.667, "formation_energy_eV_per_atom": -1.942, "structure_is_from": "the Materials Project"}, {"formula": "RbCrCl3", "space_group": "C2/c", "share_of_atoms": 0.333, "formation_energy_eV_per_atom": -1.752, "structure_is_from": "the Materials Project"}], "energy_above_that_mixture_meV_per_atom": 18}, "notes_on_the_results": {"notes": ["Through its 6 Cl, Na shares corners with 6 Cr. Through its 6 Cl, Cr shares corners with 3 Na and 3 Cr (Cr–Cl–Cr 180°). That count leaves out Rb.", "The magnetic order is undecided, since the lowest states are too close to rank with confidence.", "In its magnetic order, a distortion strains the crystal by up to 1.1% and shifts atoms by up to 0.04 Å, which is averaged out in the structure that is given. Before that averaging, Cr has 6 Cl at 2.33 to 2.51 Å.", "Occupations of the d shells' natural orbitals, out of 1 for each spin, with U = 1 eV on Cr: Cr, majority 0.99 × 3, 0.67, 0.32 and minority 0.19, 0.16, 0.07, 0.06 × 2.", "The electrons with a U may settle in several states, and this is the lowest that a search found in this cell.", "The band gap is direct, at L. Both edges of the gap belong to the majority spin."]}, "run_times": {"relaxation_and_ground_state": ["The learned potential PET-OMat, first guess at the structure, which DFT may not use (15 atoms): 14 s on 4 vCPUs (Intel Xeon).", "r²SCAN+U+rVV10 single point (15 atoms, 36 k-points, spin-polarised): 70 s on 4 vCPUs (Intel Xeon).", "r²SCAN+U+rVV10 single point (30 atoms, 24 k-points, spin-polarised, light settings): 39 s on 16 vCPUs (Intel Xeon).", "r²SCAN+U+rVV10 search for the lowest filling of the orbitals, 3 runs (15 atoms, 9 k-points, spin-polarised, light settings): 23 s to 6.3 min each on 4 vCPUs (Intel Xeon), summing to 7.3 min.", "r²SCAN+U+rVV10 single point, 7 runs (15 atoms, spin-polarised): from 21 s (18 k-points, light settings) to 73 s (36 k-points) on 4 vCPUs (Intel Xeon), summing to 5.4 min.", "r²SCAN+U+rVV10 single point, 20 runs (spin-polarised): from 8 s (15 atoms, 48 k-points, light settings) to 1.9 min (30 atoms, 144 k-points) on 16 vCPUs, summing to 7.9 min.", "r²SCAN+U+rVV10 relaxation, 7 runs (spin-polarised): from 29 s (15 atoms, 120 k-points, 2 steps) to 2.9 min (30 atoms, 60 k-points, 7 steps) on 16 vCPUs, summing to 8.6 min.", "r²SCAN+U+rVV10 single point with band energies, 3 runs (15 atoms, 120 k-points, spin-polarised): from 22 s (bands at 26 k-points) to 56 s (bands at 116 k-points) on 16 vCPUs (Intel Xeon), summing to 1.8 min.", "Together these used 6.0 vCPU-hours."]}}